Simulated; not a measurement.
{"formula": "Tb3ReO7", "space_group": "Amm2", "property": "orbital make-up of the electronic states", "method": {"name": "r²SCAN, with Löwdin's projections of the states", "program": "our DFT code", "known_error": "In our tests on 61 crystals, our DFT code and VASP agreed within 0.05 eV on a centre and 1 point on a share nine times in ten, but another choice of orbitals often changes a share by 10 to 60% of itself, and typically moves a centre by 0.1 eV, or by 0.3 for an early metal's d and 0.7 for a metal's p."}, "notes": ["Our DFT code projects the states on free atoms' orbitals, made orthogonal by Löwdin's method, and our own script averages over energy, so counts and shares are approximate.", "A shell's centre is the mean energy of the middle 80% of its filled states, over all its element's atoms, and its marks are the means around their 10% and 90% points. Its count includes its share of the bonds, so a formally empty shell has one too.", "What a shell has below the lowest energy that is counted, as in the 2s bands of N, O and F, is left out, so its count can be short.", "Energies are from the valence-band top, and states are counted down to −12 eV. A shell may have gaps between its marks, so its centre is a mean and needn't be a level. Weight in a distant band can pull a mark far out, and the centre too.", "The shares of the highest filled and the lowest empty state are means over any states that are degenerate with them. Those within 0.3 eV can differ, since a flatter band nearby can outweigh that state.", "The rest of the states lies in shells that aren't named, such as most elements' outer s, or in no orbital, as between the atoms. Most metals' empty p shells aren't projected on, so their neighbours' counts and shares take in part of that weight.", "The d shell of Tb is wide enough to take in part of the neighbours' states, so its weight in the filled states can be too high.", "These states are calculated without spin–orbit coupling, which would split Re 5d.", "The remaining notes are on the crystal's structure and ground state.", "Tb is calculated as trivalent, with its 4f electrons held in the core, so their moment and levels are left out. Its PAW file is pslibrary's, regenerated with an added f projector that was set by agreement with VASP.", "Tb's filled 4f level can really lie above the anions' bands, and narrow the gap greatly.", "r²SCAN can choose the wrong magnetic order, or give one to a crystal that really has none."], "caution": "The crystal's structure or ground state is in some doubt; see the notes after the results.", "values": {"filled_shells": {"Tb 5d": {"electrons_per_atom": 1.2, "centre_eV": -4.66, "lower_mark_eV": -6.8, "upper_mark_eV": -3.1}, "Re 5d": {"electrons_per_atom": 4.3, "centre_eV": -4.98, "lower_mark_eV": -7.6, "upper_mark_eV": -0.3}, "O 2p": {"electrons_per_atom": 4.9, "centre_eV": -4.33, "lower_mark_eV": -6.8, "upper_mark_eV": -2.8}}, "shares_within_0.3_eV_of_the_valence_band_top_percent": {"Re 5d": 59, "O 2p": 35, "Tb 5d": 4, "the rest": 3}, "shares_within_0.3_eV_of_the_conduction_band_bottom_percent": {"Re 5d": 59, "O 2p": 31, "Tb 5d": 7, "the rest": 3}, "shares_of_the_highest_filled_state_percent": {"Re 5d": 58, "O 2p": 37, "Tb 5d": 2, "the rest": 3}, "shares_of_the_lowest_empty_state_percent": {"Re 5d": 59, "O 2p": 28, "Tb 5d": 6, "the rest": 7}}, "structure": {"cell": {"a": 7.385, "b": 10.467, "c": 7.446}, "sites": [["Tb", "4c", 0.247, 0, 0], ["Tb", "4d", 0, 0.222, 0.3356], ["Tb", "4e", 0.5, 0.2264, 0.749], ["Re", "4c", 0.2517, 0, 0.5435], ["O", "2a", 0, 0, 0.4537], ["O", "2b", 0.5, 0, 0.6489], ["O", "4d", 0, 0.1349, 0.0639], ["O", "4e", 0.5, 0.1323, 0.0239], ["O", "8f", 0.2119, 0.1259, 0.7421], ["O", "8f", 0.2925, 0.135, 0.3796]], "relaxed_in": "r²SCAN", "starting_structure": "a measured one from the Crystallography Open Database"}, "ground_state": {"method": "r²SCAN", "program": "our DFT code", "energy_above_hull_meV_per_atom": 32, "magnetic_order_without_4f_moments": "antiferromagnetic"}, "notes_on_the_results": {"notes": ["The remaining notes are on the crystal's structure and ground state.", "The crystal's relaxation began in space group Cmcm with 22 atoms in the primitive cell, and didn't keep that symmetry.", "Against the structure on which the magnetic orders were first compared, the lowest one's relaxation strains the crystal by up to 2.5% and shifts atoms by up to 0.34 Å.", "Without a U, the gap in r²SCAN of a compound with moments on an open d shell can be several times too narrow.", "The ground state leaves out spin–orbit coupling, which is strong on Re, and can change or remove the moments, and with them the order and any gap."]}, "run_times": {"this_property": ["Our DFT code, r²SCAN single point with density of states (44 atoms, 45 k-points, 324-point k-mesh for the density of states, spin-polarised): 7.8 min on 16 vCPUs (AMD EPYC)."]}}